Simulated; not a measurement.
{"material": "amorphous As₁₇Se₈₃", "family": "infrared chalcogenide glasses", "design": {"base": "Se", "second": "As", "second_percent": 17, "third": null, "third_percent": 0, "fourth": null, "fourth_percent": 0}, "nominal_atomic_percent": {"As": 17.0, "Se": 83.0}, "method": "One cell of this glass, which learned potentials quenched from the melt and DFT then relaxed. One cell's values scatter about the glass's. The melts were cooled under a load, which was chosen to bring six trial glasses near their measured densities. So fast a quench leaves more disorder than a real glass has, and the composition may really crystallise or unmix. VASP then calculated the cells in r²SCAN+rVV10 at one k-point, without spin. A learned potential proposes how the ions follow a strain or a field, and directions in which it slides are pinned. That can leave one cell's modulus a fifth too high. The moduli are Voigt's averages, an upper bound. Neighbours are counted within 0.4 Å of the sum of their covalent radii but not across four-membered rings, and their means are over the atoms. The mean bond length averages each kind of bond's median. The formation energy is from the elements' crystals and molecules, with no correction. The electrons' responses are plain r²SCAN's. The spectrum is of independent electrons on a finer mesh, with the empty bands raised by HSE06's shift. Tauc's line is fitted where α is 100,000 to 400,000 per cm. The index is at 1550 nm, from that spectrum alone. The index leaves out the defects' absorption, below the Tauc gap or under 0.25 eV in r²SCAN. A nearly gapless cell's index can be a fifth from the others'.", "check_against_measurements": {"summary": "Against measurements on chalcogenide films and glasses, this method's mean error, and its root-mean-square error in a change, were: density 3% low and 4% (32 cases, and 1 with no value); Young's modulus 14% low and 20% (32 cases); index 7% high and 11% (18 cases); dielectric constant κ 4% high and 24% (8 cases, and 2 with no value); Tauc gap 22% low and 29% (27 cases). Over amorphous materials of all sorts, they were 1% high and 2% for 50 bond lengths, and 1% high and 13% for 53 coordination numbers. Between like materials the Tauc gap did no better than predicting no change. There were too few cases to judge dielectric constant κ. No formation energy or thermal conductivity was compared.", "properties": {"density": {"bar": "met", "least_change_taken_as_resolved": "10%"}, "Young's modulus": {"bar": "missed, with an error in a change of 20%, against a bar of 13% and 44% for predicting no change", "least_change_taken_as_resolved": "22%"}, "refractive index": {"bar": "missed, with an error in a change of 11%, against a bar of 3.5% and 22% for predicting no change", "least_change_taken_as_resolved": "13%"}, "mean bond length": {"bar": "missed, with an error in a change of 2.7% among films, against a bar of 2% and 22% for predicting no change", "least_change_taken_as_resolved": "4%"}, "mean coordination number": {"bar": "missed, with an error in a change of 13% (15% among films), against a bar of 10% and 69% for predicting no change", "least_change_taken_as_resolved": "17%"}}, "failed": {"Tauc gap, between like materials": "an error in a change of 29%, against a bar of 9% and 24% for predicting no change"}}, "atoms_in_the_cell": {"As": 18, "Se": 85}, "density_g_per_cm3": 4.321, "youngs_modulus_gpa": 13.445, "mean_coordination": 2.175, "mean_bond_length_angstrom": 2.391, "formation_energy_ev_per_atom": 0.039, "bulk_modulus_gpa": 11.256, "shear_modulus_gpa": 5.167, "failures": [], "structure_from_the_learned_potential": {"cubic_cell_side_angstrom": 14.603, "positions_angstrom": {"As": [[0.155, 11.529, 7.069], [10.027, 11.759, 8.724], [6.212, 8.412, 13.594], [11.132, 8.077, 9.201], [13.988, 4.91, 8.58], [4.968, 10.149, 4.198], [0.706, 13.985, 9.566], [8.607, 13.609, 5.423], [3.55, 2.423, 2.13], [13.489, 11.819, 3.501], [9.784, 2.413, 0.591], [2.671, 7.815, 2.612], [12.326, 8.989, 6.088], [3.883, 5.749, 14.36], [12.044, 8.846, 1.545], [5.439, 14.257, 8.352], [12.085, 13.304, 11.231], [8.561, 1.19, 8.108]], "Se": [[11.196, 4.114, 1.637], [9.794, 13.416, 10.443], [3.359, 10.03, 11.587], [9.469, 1.411, 2.78], [13.865, 7.996, 4.475], [7.079, 4.427, 3.894], [12.234, 7.861, 13.916], [7.34, 10.541, 3.986], [10.438, 10.621, 12.872], [8.658, 7.23, 2.617], [4.698, 12.635, 6.685], [3.338, 0.799, 8.704], [7.851, 9.146, 5.798], [3.606, 9.222, 8.232], [9.107, 3.585, 8.364], [9.644, 9.138, 1.635], [0.977, 9.127, 14.04], [4.88, 5.37, 10.589], [12.258, 12.645, 5.431], [9.506, 13.805, 14.427], [7.143, 10.531, 14.429], [2.985, 4.302, 11.36], [13.217, 2.102, 11.191], [11.623, 6.922, 7.153], [9.12, 4.218, 12.551], [13.109, 13.639, 2.005], [12.462, 4.575, 13.756], [8.071, 12.432, 7.474], [5.75, 12.847, 11.778], [8.435, 7.778, 12.784], [5.447, 8.983, 11.38], [5.404, 11.995, 14.013], [8.266, 6.071, 11.204], [14.056, 12.228, 0.357], [10.071, 0.712, 6.292], [1.627, 11.842, 8.931], [13.039, 1.566, 4.104], [0.923, 12.903, 11.692], [2.472, 5.603, 1.694], [1.733, 5.375, 8.427], [1.431, 0.005, 13.296], [4.142, 2.481, 4.482], [1.684, 12.922, 0.295], [13.693, 6.417, 10.413], [1.884, 6.644, 6.365], [0.225, 2.853, 9.665], [10.204, 12.186, 4.323], [13.982, 9.393, 7.803], [6.47, 1.268, 6.869], [1.07, 12.636, 4.014], [2.999, 9.198, 0.661], [4.788, 4.714, 4.591], [1.377, 2.315, 5.967], [9.336, 7.512, 4.808], [6.667, 3.681, 1.71], [2.203, 0.244, 6.679], [1.695, 10.79, 5.335], [6.191, 5.647, 0.481], [12.378, 6.957, 2.992], [8.732, 8.272, 8.864], [4.285, 11.731, 2.488], [6.941, 1.402, 13.436], [4.005, 7.478, 6.559], [13.678, 2.271, 6.308], [11.33, 6.163, 10.656], [12.337, 10.894, 11.524], [7.14, 4.704, 7.668], [8.342, 2.247, 11.689], [5.217, 13.767, 3.389], [10.785, 11.857, 0.242], [5.169, 0.456, 12.244], [4.812, 0.442, 1.461], [12.936, 13.632, 9.028], [1.46, 1.214, 2.094], [5.06, 8.127, 2.848], [9.907, 3.541, 3.687], [5.416, 3.739, 8.854], [13.852, 2.723, 13.386], [1.742, 8.362, 11.932], [8.628, 10.297, 10.054], [11.247, 0.808, 14.104], [5.369, 10.682, 7.911], [14.026, 6.389, 14.177], [14.347, 2.795, 2.644], [3.494, 3.52, 13.564]]}}, "structure_relaxed_by_dft": {"cubic_cell_side_angstrom": 14.577, "positions_angstrom": {"As": [[0.207, 11.665, 7.036], [10.109, 11.759, 8.835], [6.232, 8.346, 13.501], [11.684, 7.915, 9.288], [14.203, 4.661, 8.702], [4.737, 10.049, 4.075], [0.786, 13.93, 9.651], [8.552, 13.245, 5.538], [3.39, 2.342, 1.874], [13.261, 12.122, 3.387], [9.48, 2.453, 0.807], [2.633, 7.673, 2.376], [12.42, 8.965, 6.106], [4.116, 5.722, 14.101], [11.815, 8.856, 1.533], [5.407, 14.156, 8.27], [12.126, 13.431, 11.377], [8.515, 1.003, 8.023]], "Se": [[11.051, 3.946, 1.963], [9.848, 13.403, 10.587], [3.544, 10.153, 11.369], [9.215, 1.15, 2.844], [13.897, 8.287, 4.276], [6.763, 4.292, 4.05], [12.126, 7.844, 13.878], [7.15, 10.439, 4.223], [10.472, 10.73, 13.141], [8.624, 6.968, 2.788], [4.699, 12.504, 6.624], [3.342, 0.782, 8.611], [7.287, 8.71, 5.815], [3.442, 9.125, 8.137], [9.186, 3.356, 8.344], [9.392, 8.941, 1.768], [1.067, 9.43, 13.851], [5.046, 5.644, 10.164], [12.222, 12.384, 5.565], [9.176, 13.861, 14.455], [7.166, 10.439, 14.426], [3.08, 4.772, 10.987], [13.173, 2.168, 11.214], [12.114, 6.79, 7.173], [9.406, 3.93, 12.26], [12.683, 14.154, 2.249], [12.509, 4.471, 14.046], [8.038, 12.211, 7.693], [6.078, 12.799, 11.738], [8.518, 7.698, 12.83], [5.586, 8.981, 11.267], [5.469, 11.917, 13.906], [8.571, 5.961, 11.276], [13.584, 12.978, 0.414], [10.054, 0.423, 6.254], [1.728, 11.834, 8.906], [12.94, 2.978, 4.229], [1.188, 12.885, 11.776], [2.617, 5.485, 1.392], [1.911, 4.861, 7.966], [1.551, 0.186, 13.216], [3.959, 2.219, 4.255], [1.342, 13.445, 0.549], [14.177, 6.164, 10.607], [1.542, 6.518, 6.254], [0.414, 2.609, 9.813], [10.136, 11.641, 4.648], [14.157, 9.473, 7.699], [6.45, 1.166, 6.751], [0.898, 12.92, 3.931], [3.044, 9.165, 0.519], [4.459, 4.447, 4.695], [1.319, 2.008, 5.689], [9.136, 7.442, 5.014], [6.508, 3.549, 1.837], [2.101, 0.069, 6.671], [1.611, 11.041, 5.136], [6.362, 5.422, 0.413], [12.354, 7.052, 3.005], [9.355, 8.266, 8.73], [4.121, 11.605, 2.318], [6.817, 1.536, 13.422], [3.557, 7.612, 6.193], [13.643, 2.285, 6.477], [11.825, 5.98, 10.728], [12.521, 11.088, 12.066], [7.365, 4.584, 7.472], [7.938, 2.358, 11.453], [5.092, 13.652, 3.214], [10.494, 12.006, 0.561], [5.235, 0.35, 12.147], [4.595, 0.29, 1.275], [12.982, 13.525, 9.15], [1.026, 1.763, 1.966], [4.996, 8.018, 2.748], [9.756, 3.198, 3.946], [5.495, 3.834, 8.601], [13.848, 2.639, 13.435], [1.8, 8.623, 11.752], [9.047, 10.063, 10.199], [10.837, 0.923, 14.021], [5.288, 10.486, 7.805], [13.92, 6.431, 14.236], [0.285, 3.737, 3.135], [3.604, 3.637, 13.045]]}}, "run_times": ["melt and quench on a learned NEP in LAMMPS, and an anneal on PET-MAD-S 1.6, 6 runs (97 to 104 atoms): 695 to 974 s each on 4 vCPUs (AMD EPYC, Intel Xeon).", "r²SCAN+rVV10 relaxation in VASP, 6 runs (97 to 104 atoms): 569 to 1,735 s each on 16 vCPUs (Intel Xeon).", "r²SCAN response to a field in VASP, with no result: 119 s on 16 vCPUs (AMD EPYC).", "r²SCAN+rVV10 elastic constants in VASP, 5 runs (97 to 104 atoms): 651 to 1,185 s each on 16 vCPUs (AMD EPYC, Intel Xeon).", "HSE06 levels in VASP, 3 runs (97 to 104 atoms): 146 to 251 s each on 16 vCPUs (AMD EPYC, Intel Xeon).", "r²SCAN optical spectrum in VASP, 3 runs (97 to 104 atoms): 524 to 769 s each on 16 vCPUs (AMD EPYC, Intel Xeon).", "r²SCAN response to a field in VASP, 2 runs (97 to 103 atoms): 1,177 to 1,914 s each on 16 vCPUs (AMD EPYC, Intel Xeon).", "r²SCAN+rVV10 force constants in VASP, 2 runs (97 to 103 atoms): 602 to 726 s each on 16 vCPUs (AMD EPYC)."]}